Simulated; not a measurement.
{"formula": "AgAu2Zn3", "space_group": "Cmmm", "property": "plasma frequency and Fermi velocity", "method": {"name": "r²SCAN", "program": "The DFT code and BoltzTraP2 26.3.1", "known_error": "In our tests on 28 metals, its plasma frequencies missed the measured ones by 13% in the median and were mostly too high, most of all in the magnets Fe and FeSn, at 1.7 and 2.6 times the measured."}, "notes": ["BoltzTraP2 interpolated the bands from 860 irreducible k-points. The sums over the Fermi surface are at 300 K, without spin–orbit coupling. The plasma frequency is Drude's, unscreened. All electrons are taken to have one mean free path λ, which isn't calculated. Correlations that make electrons heavier are left out."], "values": {"plasma_frequency_eV": 8.08, "rms_fermi_velocity_1e5_m_per_s": 13.3, "resistivity_times_mean_free_path_1e-16_ohm_m2": 10.5, "lowest_plasma_frequency_eV": 7.49, "highest_plasma_frequency_eV": 8.62, "resistivity_times_mean_free_path_along_best_axis_1e-16_ohm_m2": 9.45, "resistivity_times_mean_free_path_along_worst_axis_1e-16_ohm_m2": 11.7}, "structure": {"cell": {"a": 4.375, "b": 13.149, "c": 3.253}, "sites": [["Ag", "2a", 0, 0, 0], ["Au", "4i", 0, 0.339, 0], ["Zn", "2c", 0.5, 0, 0.5], ["Zn", "4j", 0, 0.1716, 0.5]], "relaxed_in": "r²SCAN", "starting_structure": "a calculated one from the Alexandria database"}, "ground_state": {"method": "r²SCAN", "program": "dft", "energy_above_hull_meV_per_atom": 11, "magnetic_order": "none"}, "notes_on_the_results": {"notes": ["The plasma frequency is 8.62 eV along a, 8.07 along c and 7.49 along b, with a root mean square of 8.08. On their own k-mesh, these sums have 0.22 states per eV and atom at the Fermi level.", "The resistivity times λ is 9.45 × 10⁻¹⁶ Ω m² along a, 10.5 along c and 11.7 along b, with a harmonic mean of 10.5."]}, "run_times": {"this_property": ["r²SCAN single point with band energies, 3 runs (6 atoms, 432 k-points): from 19 s to 23 s (both of those: bands at 320 k-points) on 4 vCPUs (AMD EPYC), summing to 63 s.", "r²SCAN single point with band energies, 2 runs (6 atoms, 432 k-points): 8 s (bands at 360 k-points) and 11 s (bands at 860 k-points) on 16 vCPUs (AMD EPYC).", "BoltzTraP2, band interpolation and Boltzmann transport, 3 runs (6 atoms, 4 bands): from 7 s (360 irreducible k-points) to 12 s (860 irreducible k-points) on 4 vCPUs (AMD EPYC), summing to 27 s.", "Together these used 11 vCPU-minutes."]}}